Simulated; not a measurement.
{"material": "Hf0.5Zr0.5O2 with Al on 12.5% of the cation sites and compensating vacancies on 3.12% of the O sites, stress-free", "series": ["Hf0.5Zr0.5O2 with 2n Al on cation sites and n anion vacancies, in a cell of 32 formula units, stress-free: the number n changes", "Fluorite oxides with 4 Al on cation sites and 2 anion vacancies, in a cell of 32 formula units, stress-free: the host changes", "Hf0.5Zr0.5O2 with 4 X on cation sites and 2 anion vacancies, in a cell of 32 formula units, stress-free: the element X changes"], "method": "Plane-wave PAW DFT in our DFT code, with static nuclei, in a neutral periodic cell of 32 formula units, Hf14Zr14Al4O62. Structures were searched with the learned potential PET-MAD, which also proposed the steps, and relaxed on r²SCAN+rVV10's forces at the k-point (¼, ¼, ¼). Values in r²SCAN, PBEsol and LDA are each relaxed again in that functional, on its own lattice, and HSE06's are single points on the r²SCAN+rVV10 structures. Energies, gaps and charges are taken on four k-points that include Γ, after a search for lower electronic states, which also tries spin in the main method, and in the others if the gap is narrow. A gap is between the last filled and the first empty level there, a defect's included. The smooth cutoff is centred at 570 eV, or 510 eV in HSE06. The cell's edges are free and its angles held, but for the monoclinic phase's own. The polar phase's long axis is a, its polar and spacer layers alternate along b, and its polar axis is c. Space groups are those of the pure oxides. Each phase was tested for a plateau by relaxing its atoms further, towards 0.001 eV/Å, and then its cell if they moved, and any fall of over 0.5 meV per formula unit was kept. The cations are in one fixed quasi-random arrangement. Coordinations are Hoppe's effective ones, with their weighted bond lengths. PET-MAD tried each compensating vacancy or guest anion on each site in turn, separately in each stress-free phase. With several such vacancies that reaches only a few of their arrangements, so a phase's lowest one may lie several to tens of meV per formula unit under the one that is given. The search for the tetragonal phase leans against forms in which Hf and Zr lose their eighth bond, and of two searches for a sevenfold phase, one that keeps it whole is preferred to one that half collapses. Two cells' levels are lined up by the mean electrostatic potential at their O atoms. There is no vibrational, surface or interface energy.", "known_errors": ["The checks against measurements give mean differences, for r²SCAN+rVV10 unless another method is named. Our marks were set beforehand. A value's is in brackets, and changes between compositions or stresses have to be within 50% of their size, with 80% going the right way.", "The polar phase's lattice constants, against measured ones of HfO2 with Ce, Y or Zr and of ZrO2: 0.6% off on 16 values (mark 1%). This met our marks.", "The HSE06 gap, against a film of Hf0.5Zr0.5O2: 6% too high on 1 value (mark 10%). This met our marks.", "The tetragonal phase's energy over the monoclinic's at 0 K, against the heats of that change in hot HfO2 and ZrO2: 28% too high on 2 values (mark 30%); the change is 98% off. This missed our marks.", "Whether the dopants with which one lab found a high remanent polarisation (Y, La, Sr, Ba, Nd, Sm and Er) favour polar over monoclinic HfO2, at 6.25%, more than those with a low one (Al, Ga, In, Mg, Co and Ni): 42 of 42 pairs go the right way. This met our marks. The order within either group wasn't tested.", "Which way HfO2's phases move with more Y, Sr, Ba, Mg or Ce, against experiment: 5 of 6 go the right way. This met our marks. The wrong one is Mg's.", "Other dopants weren't checked, nor the effects of vacancies or strain.", "VASP's r²SCAN+rVV10 differs by 6% on 23 energies (of 36 meV per formula unit on average).", "In undoped crystals, on 33 energies (of 47 meV per formula unit on average), the differences from the RPA are 6% for r²SCAN+rVV10, 33% for r²SCAN, 13% for PBEsol, 35% for LDA and 50% for HSE06.", "A doped cell's stress-free phases are searched twice, the second time harder. So a lower form may remain.", "Another quasi-random arrangement of the dopants changed 84 energies between phases by 24% on average, and 28 meV per formula unit at most."], "doubts": ["Some of these results are doubtful; see the notes after them."], "energy_over_the_polar_phase_meV_per_formula_unit": {"monoclinic (P2₁/c)": {"r²SCAN+rVV10": -49.4, "PBEsol": -63.6, "HSE06": -71.1, "methods_agree_on_the_sign": "yes among these, but the polar phase isn't kept in r²SCAN and LDA"}, "antipolar orthorhombic (Pbca)": {"r²SCAN+rVV10": -1.0, "PBEsol": -1.8, "HSE06": 8.4, "methods_agree_on_the_sign": "too close to tell among these, but the polar phase isn't kept in r²SCAN and LDA"}, "tetragonal (P4₂/nmc)": {"r²SCAN+rVV10": -59.7, "PBEsol": -54.0, "HSE06": -57.8, "methods_agree_on_the_sign": "yes among these, but the polar phase isn't kept in r²SCAN and LDA"}}, "lowest_of_these": {"r²SCAN+rVV10": "tetragonal", "PBEsol": "monoclinic", "HSE06": "monoclinic"}, "r²SCAN+rVV10_over_the_polar_phase_in_two_other_quasi_random_arrangements_searched_once_meV_per_formula_unit": [{"monoclinic": -32.3, "antipolar": 13.7, "tetragonal": -13.1}, {"monoclinic": -49.1, "antipolar": 11.2, "tetragonal": -40.2}], "changes": {"from": "Hf0.5Zr0.5O2, stress-free", "the monoclinic (P2₁/c) phase's energy over the polar phase's, in meV per formula unit": {"r²SCAN+rVV10": -10.5, "PBEsol": -7.2, "HSE06": -5.5, "methods_agree_on_the_sign": "yes among these, but the polar phase isn't kept in r²SCAN and LDA"}, "the antipolar orthorhombic (Pbca) phase's energy over the polar phase's, in meV per formula unit": {"r²SCAN+rVV10": 15.8, "PBEsol": 12.2, "HSE06": 18.9, "methods_agree_on_the_sign": "yes among these, but the polar phase isn't kept in r²SCAN and LDA"}, "the tetragonal (P4₂/nmc) phase's energy over the polar phase's, in meV per formula unit": {"r²SCAN+rVV10": -113.6, "PBEsol": -104.5, "HSE06": -112.0, "methods_agree_on_the_sign": "yes among these, but the polar phase isn't kept in r²SCAN and LDA"}, "the polar phase's gap, in eV": {"r²SCAN+rVV10": -0.75, "PBEsol": -0.65, "HSE06": -0.78, "methods_agree_on_the_sign": "yes among these, but the polar phase isn't kept in r²SCAN and LDA"}, "the polar phase's last filled and first empty levels, in eV": {"HSE06": [-0.01, -0.79]}}, "phases": {"polar orthorhombic (Pca2₁)": {"search": "PET-MAD relaxed 371 starts, of which 133 kept this phase, and r²SCAN+rVV10 refined 9.", "r²SCAN+rVV10": {"a_b_c_A": [5.228, 4.997, 5.033], "volume_per_cation_site_A3": 32.87, "by_element": {"Al": {"coordination": 5.0, "bond_A": 1.892, "bader_charge_e": 2.59}, "Hf": {"coordination": 6.4, "bond_A": 2.115, "bader_charge_e": 2.72}, "Zr": {"coordination": 6.3, "bond_A": 2.129, "bader_charge_e": 2.68}, "O": {"coordination": 3.1, "bond_A": 2.086, "bader_charge_e": -1.39}}, "mean_anion_shifts_from_fluorite_A": {"tetragonal_along_a": 0.363, "polar_along_c": 0.194, "antipolar_along_c": 0.245}, "rms_shift_from_the_pure_phase_A": 0.24}, "PBEsol": {"a_b_c_A": [5.218, 4.995, 5.027]}, "gap_eV": {"r²SCAN+rVV10": 3.83, "PBEsol": 3.38, "HSE06": 4.94}, "lowest_sites_found": [{"what": "anion vacancy", "bonded_sites": ["Al", "Hf", "Zr", "Zr"], "nearest_dopant_A": 2.1, "nearest_vacancy_A": 7.5}, {"what": "anion vacancy", "bonded_sites": ["Al", "Al", "Zr", "Zr"], "nearest_dopant_A": 2.2, "nearest_vacancy_A": 7.5}]}, "monoclinic (P2₁/c)": {"search": "PET-MAD relaxed 219 starts, of which 191 kept this phase, and r²SCAN+rVV10 refined 18.", "r²SCAN+rVV10": {"a_b_c_A": [5.236, 5.049, 5.167], "angles_deg": [90.0, 90.0, 98.9], "volume_per_cation_site_A3": 33.74, "by_element": {"Al": {"coordination": 5.3, "bond_A": 1.913, "bader_charge_e": 2.6}, "Hf": {"coordination": 6.5, "bond_A": 2.111, "bader_charge_e": 2.71}, "Zr": {"coordination": 6.5, "bond_A": 2.129, "bader_charge_e": 2.67}, "O": {"coordination": 3.3, "bond_A": 2.09, "bader_charge_e": -1.38}}}, "r²SCAN": {"a_b_c_A": [5.261, 5.07, 5.173], "angles_deg": [90.0, 90.0, 99.1]}, "PBEsol": {"a_b_c_A": [5.24, 5.051, 5.162], "angles_deg": [90.0, 90.0, 99.2]}, "LDA": {"a_b_c_A": [5.188, 5.005, 5.125], "angles_deg": [90.0, 90.0, 99.1]}, "gap_eV": {"r²SCAN+rVV10": 4.25, "r²SCAN": 4.29, "PBEsol": 3.76, "LDA": 3.73, "HSE06": 5.35}, "last_filled_and_first_empty_levels'_shifts_from_the_polar_phase_eV": {"HSE06": [0.08, 0.48]}, "lowest_sites_found": [{"what": "anion vacancy", "bonded_sites": ["Al", "Hf", "Zr"], "nearest_dopant_A": 2.1, "nearest_vacancy_A": 5.3}, {"what": "anion vacancy", "bonded_sites": ["Al", "Hf", "Hf", "Zr"], "nearest_dopant_A": 2.2, "nearest_vacancy_A": 5.3}]}, "antipolar orthorhombic (Pbca)": {"search": "PET-MAD relaxed 171 starts, of which 164 kept this phase, and r²SCAN+rVV10 refined 18.", "r²SCAN+rVV10": {"a_b_c_A": [5.179, 4.98, 5.034], "volume_per_cation_site_A3": 32.46, "by_element": {"Al": {"coordination": 5.2, "bond_A": 1.932, "bader_charge_e": 2.59}, "Hf": {"coordination": 6.5, "bond_A": 2.114, "bader_charge_e": 2.72}, "Zr": {"coordination": 6.7, "bond_A": 2.141, "bader_charge_e": 2.68}, "O": {"coordination": 3.3, "bond_A": 2.097, "bader_charge_e": -1.39}}}, "r²SCAN": {"a_b_c_A": [5.188, 4.995, 5.049]}, "PBEsol": {"a_b_c_A": [5.175, 4.976, 5.028]}, "LDA": {"a_b_c_A": [5.134, 4.937, 4.986]}, "gap_eV": {"r²SCAN+rVV10": 4.27, "r²SCAN": 4.28, "PBEsol": 3.78, "LDA": 3.76, "HSE06": 5.39}, "last_filled_and_first_empty_levels'_shifts_from_the_polar_phase_eV": {"HSE06": [0.08, 0.52]}, "lowest_sites_found": [{"what": "anion vacancy", "bonded_sites": ["Al", "Hf", "Hf"], "nearest_dopant_A": 2.1, "nearest_vacancy_A": 2.9}, {"what": "anion vacancy", "bonded_sites": ["Al", "Al", "Hf", "Hf"], "nearest_dopant_A": 2.2, "nearest_vacancy_A": 2.9}]}, "tetragonal (P4₂/nmc)": {"search": "PET-MAD relaxed 171 starts, of which 165 kept this phase, and r²SCAN+rVV10 refined 13.", "r²SCAN+rVV10": {"a_b_c_A": [5.138, 5.029, 5.059], "volume_per_cation_site_A3": 32.68, "by_element": {"Al": {"coordination": 4.3, "bond_A": 1.828, "bader_charge_e": 2.58}, "Hf": {"coordination": 6.5, "bond_A": 2.124, "bader_charge_e": 2.73}, "Zr": {"coordination": 6.8, "bond_A": 2.149, "bader_charge_e": 2.69}, "O": {"coordination": 3.1, "bond_A": 2.084, "bader_charge_e": -1.39}}, "rms_shift_from_the_pure_phase_A": 0.42, "share_of_Hf_and_Zr_with_eight_bonds_of_those_that_vacancies_allow": 0.38}, "r²SCAN": {"a_b_c_A": [5.156, 5.042, 5.07]}, "PBEsol": {"a_b_c_A": [5.129, 5.026, 5.055]}, "LDA": {"a_b_c_A": [5.082, 4.986, 5.015]}, "gap_eV": {"r²SCAN+rVV10": 4.32, "r²SCAN": 4.33, "PBEsol": 3.82, "LDA": 3.82, "HSE06": 5.46}, "last_filled_and_first_empty_levels'_shifts_from_the_polar_phase_eV": {"HSE06": [0.04, 0.56]}, "lowest_sites_found": [{"what": "anion vacancy", "bonded_sites": ["Al", "Al", "Hf", "Zr"], "nearest_dopant_A": 2.1, "nearest_vacancy_A": 3.2}, {"what": "anion vacancy", "bonded_sites": ["Al", "Hf", "Hf", "Zr"], "nearest_dopant_A": 2.1, "nearest_vacancy_A": 3.2}]}, "non-polar orthorhombic (Pbcn)": {"search": "PET-MAD relaxed 403 starts, of which 95 kept this phase, and r²SCAN+rVV10 refined 13.", "not_found": "In r²SCAN+rVV10 it relaxed to a structure nearer to the tetragonal phase. It ended 0.39 Å rms from the pure tetragonal phase, with 5 atoms over 0.7 Å from its sites, and 23% of the way to the polar phase. That end lies at -41.5 meV per formula unit from the polar phase."}}, "r²SCAN+rVV10_structure_of_the_polar_phase": {"cell_A": [[10.456, 0.0, 0.0], [0.0, 9.993, 0.0], [0.0, 0.0, 10.066]], "fractional_positions": {"Al": "0.0238 0.9792 0.0307; 0.2161 0.5042 0.2652; 0.5066 0.5010 0.5102; 0.4627 0.7536 0.7462", "Hf": "0.0214 0.0037 0.4978; 0.9718 0.2425 0.7329; 0.0064 0.5037 0.4971; 0.9877 0.7359 0.2498; 0.2620 0.2500 0.5054; 0.2672 0.7315 0.4849; 0.4963 0.2723 0.2713; 0.4823 0.2527 0.7500; 0.5226 0.5273 0.9820; 0.4897 0.7318 0.2516; 0.7240 0.0023 0.7487; 0.7695 0.2302 0.9898; 0.7614 0.2288 0.4844; 0.7725 0.7525 0.9983", "Zr": "0.9884 0.2330 0.2353; 0.0221 0.5066 0.9986; 0.9860 0.7482 0.7507; 0.2446 0.0132 0.2507; 0.2512 0.9946 0.7564; 0.2744 0.2744 0.0297; 0.2371 0.5161 0.7418; 0.2645 0.7485 0.9982; 0.5015 0.0127 0.0070; 0.5078 0.9995 0.5004; 0.7326 0.0046 0.2373; 0.7393 0.4964 0.2434; 0.7432 0.4994 0.7559; 0.7631 0.7498 0.4984", "O": "0.1387 0.1346 0.1061; 0.1142 0.1461 0.3771; 0.1366 0.1474 0.6469; 0.0865 0.3966 0.1671; 0.1766 0.4095 0.4242; 0.0645 0.4104 0.6698; 0.1826 0.4060 0.9121; 0.1513 0.6339 0.1291; 0.1054 0.6335 0.3735; 0.1326 0.6470 0.6202; 0.1161 0.6488 0.8759; 0.0749 0.9017 0.1818; 0.1814 0.9039 0.4209; 0.0738 0.9093 0.6743; 0.1656 0.9305 0.9294; 0.3974 0.1343 0.1395; 0.3615 0.1181 0.3855; 0.3904 0.1070 0.6355; 0.3447 0.1345 0.8839; 0.3263 0.3740 0.1952; 0.4284 0.3572 0.4428; 0.3206 0.3488 0.6759; 0.4339 0.3636 0.9196; 0.4078 0.6394 0.0940; 0.3427 0.6138 0.3370; 0.4013 0.6124 0.6030; 0.3654 0.6284 0.8540; 0.3327 0.8675 0.1515; 0.4217 0.8470 0.4053; 0.3241 0.8394 0.6579; 0.4140 0.8729 0.8858; 0.6438 0.1457 0.1209; 0.6097 0.1292 0.3725; 0.6333 0.1387 0.6235; 0.6032 0.1421 0.8728; 0.5711 0.4163 0.1565; 0.6650 0.3753 0.3887; 0.5783 0.4253 0.6589; 0.6871 0.4048 0.9200; 0.6488 0.6453 0.1236; 0.6003 0.6261 0.4103; 0.6110 0.6499 0.8346; 0.5701 0.9014 0.1664; 0.6752 0.8994 0.4116; 0.5742 0.8698 0.6567; 0.6760 0.9106 0.9263; 0.8973 0.0931 0.1012; 0.8653 0.1024 0.3588; 0.8831 0.1010 0.6072; 0.8580 0.1130 0.8505; 0.8298 0.3383 0.1568; 0.9223 0.3442 0.4097; 0.8187 0.3391 0.6554; 0.9371 0.3398 0.9107; 0.8964 0.6024 0.1261; 0.8547 0.6090 0.3746; 0.8723 0.6056 0.6252; 0.8668 0.6121 0.8784; 0.8236 0.8373 0.1769; 0.9292 0.8401 0.4290; 0.8200 0.8419 0.6781; 0.9352 0.8526 0.9356"}}, "notes_on_the_results": {"doubts": ["The cell that is listed as the polar phase is strongly distorted, and lies 25% of the way to the tetragonal phase. The other energies count from it.", "Of two searches for the stress-free polar phase, before any neutral vacancy was added, the less distorted cell was kept, which lay 25% of the way to another phase or variant. The other, at 27%, was 28 meV per formula unit lower in r²SCAN+rVV10.", "In r²SCAN, the polar phase relaxed to a structure nearer to the tetragonal phase. It ended 0.39 Å rms from the pure tetragonal phase, with 4 atoms over 0.7 Å from its sites, and 32% of the way to the polar phase.", "In LDA, the polar phase relaxed to a structure nearer to the tetragonal phase. It ended 0.35 Å rms from the pure tetragonal phase, with 1 atom over 0.7 Å from its sites, and 15% of the way to the antipolar phase.", "The cell that is listed as tetragonal is so only on average. It has distorted with the cell's own period, and only 38% of the Hf and Zr that could have eight bonds keep them. An undistorted tetragonal phase would lie higher."]}, "run_times": ["one phase's search with PET-MAD, and its r²SCAN+rVV10 relaxations in our DFT code, 15 runs (94 atoms): 1,119 to 3,745 s each on 4 vCPUs (AMD EPYC).", "one phase's search with PET-MAD, and its r²SCAN+rVV10 relaxations in our DFT code, 5 runs (94 atoms): 2,307 to 5,632 s each on 8 vCPUs (AMD EPYC).", "tighter r²SCAN+rVV10 relaxations of the phases in our DFT code, 12 runs (94 atoms): 71 to 176 s each on 8 vCPUs (AMD EPYC, Intel Xeon).", "r²SCAN+rVV10 single points in our DFT code, with a search for lower electronic states and Bader charges (94 atoms): 592 s on 16 vCPUs (AMD EPYC).", "the phases, bands and saddle relaxed again in r²SCAN, in our DFT code, with steps from PET-MAD (94 atoms): 348 s on 8 vCPUs (AMD EPYC).", "tighter r²SCAN relaxations of the phases in our DFT code (94 atoms): 423 s on 8 vCPUs (AMD EPYC).", "r²SCAN single points in our DFT code, with a search for lower electronic states (94 atoms): 140 s on 16 vCPUs (AMD EPYC).", "the phases, bands and saddle relaxed again in PBEsol, in our DFT code, with steps from PET-MAD (94 atoms): 183 s on 8 vCPUs (AMD EPYC).", "tighter PBEsol relaxations of the phases in our DFT code (94 atoms): 205 s on 8 vCPUs (Intel Xeon).", "PBEsol single points in our DFT code, with a search for lower electronic states (94 atoms): 51 s on 16 vCPUs (AMD EPYC).", "the phases, bands and saddle relaxed again in LDA, in our DFT code, with steps from PET-MAD (94 atoms): 309 s on 8 vCPUs (AMD EPYC).", "tighter LDA relaxations of the phases in our DFT code (94 atoms): 197 s on 8 vCPUs (Intel Xeon).", "LDA single points in our DFT code, with a search for lower electronic states (94 atoms): 41 s on 16 vCPUs (AMD EPYC).", "HSE06 single points in our DFT code, with a search for lower electronic states (94 atoms): 44 s on one H200.", "r²SCAN+rVV10 single points in our DFT code, with a search for lower electronic states, 2 runs (94 atoms): 134 to 140 s each on 8 vCPUs (AMD EPYC)."]}